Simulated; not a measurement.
{"formula": "TlZnAlF6", "space_group": "Imma", "property": "band gap", "method": {"name": "HSE06, without phonons or spin–orbit coupling, but for the values that name the coupling", "program": "dft", "known_error": "In our tests on ten halides of Tl or Pb, HSE06 without spin–orbit coupling missed the measured gap by 0.3 eV on average, either way."}, "notes": ["HSE06's band edges were sought on its k-mesh, at points where the ground state's bands lie at or near their edges, and where its own levels pointed to a narrower gap. So a place that symmetry doesn't fix is usually taken from those bands, and is only rough.", "The change that spin–orbit coupling makes to the gap is from HSE06 made self-consistent with it.", "In our tests on five halides of Tl or Pb, HSE06's gap with the coupling was 0.4 to 1.0 eV narrower than the measured one.", "Coordinates of k are in the reciprocal axes of the conventional cell."], "caution": "The crystal's structure or ground state is in some doubt; see the notes after the results.", "values": {"band_gap_eV": 6.7, "gap_type": "indirect", "valence_top_at": "near k = (0, 0.67, 0)", "conduction_bottom_at": "near k = (0.67, 0, 0)", "least_direct_gap_eV": 6.77, "least_direct_gap_at": "near k = (0.64, 0, 0.21)", "band_gap_with_spin_orbit_eV": 6.4, "least_direct_gap_with_spin_orbit_eV": 6.47}, "structure": {"cell": {"a": 7.049, "b": 7.113, "c": 10.027}, "sites": [["Tl", "4e", 0, 0.25, 0.6374], ["Zn", "4a", 0, 0, 0], ["Al", "4c", 0.25, 0.25, 0.25], ["F", "4e", 0, 0.25, 0.2928], ["F", "4e", 0, 0.25, 0.9104], ["F", "16j", 0.2133, 0.0703, 0.1274]], "relaxed_in": "r²SCAN", "starting_structure": "a calculated one from the Alexandria database"}, "ground_state": {"method": "r²SCAN", "program": "dft", "energy_above_hull_meV_per_atom": 8, "band_gap_eV": 5.18, "band_gap_with_spin_orbit_eV": 4.84, "magnetic_order": "none"}, "notes_on_the_results": {"notes": ["The remaining notes are on the crystal's structure and ground state.", "The crystal lies 8 meV per atom above another structure of this formula, one built by analogy with a form of CsZnAlF₆, in space group Pnma."]}, "run_times": {"this_property": ["HSE06 single point with band energies, 2 runs (18 atoms): 14 s (16 k-points, bands at 4 k-points) and 26 s (3×3×3 k-mesh, bands at 6 k-points) on 16 vCPUs (Intel Xeon).", "HSE06+SOC single point with band energies (18 atoms, 16 k-points, bands at 4 k-points): 2.3 min on 16 vCPUs (Intel Xeon).", "Together these used 47 vCPU-minutes."]}}